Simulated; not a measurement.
{"formula": "Hg(NH2)Cl", "space_group": "Pmma", "property": "effective masses", "method": {"name": "r²SCAN+rVV10 without spin–orbit coupling or phonons, as the bare bands' conductivity masses, averaged over each edge's carriers at 300 K", "program": "The DFT code and BoltzTraP2 26.3.1", "known_error": "In our tests against HSE06 with spin–orbit coupling, r²SCAN's mean masses were 8% off for the electrons of 12 semiconductors and 13% off for the holes of nine, which were mostly too light."}, "notes": ["The layers lie in the ab plane.", "A carrier's mass is the harmonic mean over directions.", "The distance to the next band is the least at one k-point, among the states within 0.1 eV of the edge.", "Coordinates of k are in the reciprocal axes of the conventional cell.", "The remaining notes are on the crystal's structure and ground state.", "The gap in r²SCAN+rVV10 is typically 20 to 30% too narrow, by our tests."], "structure": {"cell": {"a": 6.742, "b": 4.363, "c": 5.079}, "sites": [["Hg", "2a", 0, 0, 0], ["N", "2e", 0.25, 0, 0.2395], ["H", "4k", 0.25, 0.1875, 0.3613], ["Cl", "2f", 0.25, 0.5, 0.7226]], "relaxed_in": "r²SCAN+rVV10", "starting_structure": "a calculated one from the Materials Project"}, "values": {"electron_mass_mₑ": 0.56, "electron_masses_by_direction_mₑ": {"along a": 0.41, "along c": 0.66, "along b": 0.75}, "electron_mass_within_layers_mₑ": 0.53, "electron_density_of_states_mass_mₑ": 0.58, "effective_density_of_conduction_states_at_300_K_per_cm3": 1.1e+19, "conduction_bottom_at": "Γ", "distance_to_the_next_conduction_band_eV": 2.13, "hole_mass_mₑ": 1.1, "hole_masses_by_direction_mₑ": {"along b": 0.98, "along a": 1.0, "along c": 1.3}, "hole_mass_within_layers_mₑ": 1.0, "hole_density_of_states_mass_mₑ": 1.6, "effective_density_of_valence_states_at_300_K_per_cm3": 5e+19, "valence_top_at": "zone-boundary point k = (0, 0.5, 0.5)", "distance_to_the_next_valence_band_eV": 0.56}, "ground_state": {"method": "r²SCAN+rVV10", "program": "dft", "energy_above_hull_meV_per_atom": 124, "magnetic_order": "none"}, "run_times": {"this_property": ["r²SCAN+rVV10 single point with band energies (10 atoms, 72 k-points, bands at 72 k-points): 13 s on 4 vCPUs (Intel Xeon).", "r²SCAN+rVV10 single point with band energies, 4 runs (10 atoms, 72 k-points): from 5 s (bands at 251 k-points) to 9 s (bands at 320 k-points) on 16 vCPUs (AMD EPYC), summing to 29 s.", "BoltzTraP2, band interpolation and Boltzmann transport (10 atoms, 3 bands, 568 irreducible k-points): 5 s on 4 vCPUs (Intel Xeon).", "Together these used 8.9 vCPU-minutes."]}}